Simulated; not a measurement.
{"formula": "Tl2PbRh2O6", "space_group": "C2/m", "property": "effective masses", "method": {"name": "r²SCAN without spin–orbit coupling or phonons, as the bare bands' conductivity masses, averaged over each edge's carriers at 300 K", "program": "The DFT code and BoltzTraP2 26.3.1", "known_error": "We have no test on the edges of a gap that may lie between d levels, whose masses depend strongly on the functional."}, "notes": ["A carrier's mass is the harmonic mean over directions.", "The distance to the next band is the least at one k-point, among the states within 0.1 eV of the edge.", "Spin–orbit coupling on its heavy atoms can change the masses markedly.", "Coordinates of k are in the reciprocal axes of the conventional cell."], "caution": "Some of these results are doubtful; see the notes after them.", "structure": {"cell": {"a": 5.555, "b": 9.674, "c": 6.638, "beta": 107.3}, "sites": [["Tl", "4g", 0, 0.169, 0], ["Pb", "2c", 0, 0, 0.5], ["Rh", "4h", 0, 0.3341, 0.5], ["O", "4i", 0.3012, 0, 0.3391], ["O", "8j", 0.2353, 0.1792, 0.6622]], "relaxed_in": "r²SCAN", "starting_structure": "a calculated one from the Alexandria database"}, "values": {"electron_mass_mₑ": 0.56, "electron_masses_by_direction_mₑ": {"at 11° from [10−1]": 0.45, "along b": 0.54, "at 22° from [101]": 0.78}, "electron_density_of_states_mass_mₑ": 0.89, "effective_density_of_conduction_states_at_300_K_per_cm3": 2.1e+19, "conduction_bottom_at": "near k = (0.61, 0, −0.02)", "distance_to_the_next_conduction_band_eV": 0.97, "hole_mass_mₑ": 2.0, "hole_masses_by_direction_mₑ": {"along b": 1.2, "at 18° from [10−1]": 2.7, "at 8° from [101]": 3.5}, "hole_density_of_states_mass_mₑ": 6.1, "effective_density_of_valence_states_at_300_K_per_cm3": 3.8e+20, "valence_top_at": "near k = (0.12, 0.54, −0.08)", "distance_to_the_next_valence_band_eV": 0.07}, "ground_state": {"method": "r²SCAN", "program": "dft", "energy_above_hull_meV_per_atom": 53, "magnetic_order": "none"}, "notes_on_the_results": {"notes": ["HSE06 puts the conduction bottom at zone-boundary point k = (0, 0, 0.5), so the electrons' masses may differ from these.", "HSE06 puts the valence top at zone-boundary point k = (0, 0, 0.5), so the holes' masses may differ from these.", "The gap of these bands, 0.78 eV, is well under HSE06's with spin–orbit coupling, 1.69, but HSE06 can overstate the gaps of such compounds, so either may be the nearer.", "The remaining notes are on the crystal's structure and ground state.", "In our tests on compounds of Rh, Ir, Pd, Pt or Au with oxygen or a halogen, so narrow a gap in r²SCAN was typically 45 to 65% narrower than HSE06's, which may itself be too wide."]}, "run_times": {"this_property": ["r²SCAN single point with band energies, 5 runs (11 atoms, 180 k-points): from 8 s (bands at 320 k-points) to 17 s (bands at 109 k-points) on 16 vCPUs, summing to 65 s.", "r²SCAN single point with band energies (11 atoms, 180 k-points, bands at 2 k-points): 13 s on 4 vCPUs (Intel Xeon).", "BoltzTraP2, band interpolation and Boltzmann transport (11 atoms, 5 bands, 639 irreducible k-points): 10 s on 4 vCPUs (AMD EPYC).", "Together these used 19 vCPU-minutes."]}}